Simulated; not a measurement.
{"formula": "Ag2S", "space_group": "P4/nmm", "property": "orbital make-up of the electronic states", "method": {"name": "r²SCAN+rVV10, with Löwdin's projections of the states", "program": "our DFT code", "known_error": "In our tests on 61 crystals, our DFT code and VASP agreed within 0.05 eV on a centre and 1 point on a share nine times in ten, but another choice of orbitals often changes a share by 10 to 60% of itself, and typically moves a centre by 0.1 eV, or by 0.3 for an early metal's d and 0.7 for a metal's p."}, "notes": ["Our DFT code projects the states on free atoms' orbitals, made orthogonal by Löwdin's method, and our own script averages over energy, so counts and shares are approximate.", "A shell's centre is the mean energy of the middle 80% of its filled states, over all its element's atoms, and its marks are the means around their 10% and 90% points. Its count includes its share of the bonds, so a formally empty shell has one too.", "Energies are from the valence-band top, and states are counted down to −12 eV, or −17 for S 3p. A shell may have gaps between its marks, so its centre is a mean and needn't be a level. Weight in a distant band can pull a mark far out, and the centre too.", "The shares of the highest filled and the lowest empty state are means over any states that are degenerate with them. Those within 0.3 eV can differ, since a flatter band nearby can outweigh that state.", "The remaining notes are on the crystal's structure and ground state.", "r²SCAN+rVV10 puts Cu's and Ag's filled d levels too high, so such a compound's gap is typically 0.6 to 1.1 eV too narrow, and can close."], "caution": "Some of these results are doubtful; see the notes after them.", "values": {"filled_shells": {"Ag 4d": {"electrons_per_atom": 9.8, "centre_eV": -4.12, "lower_mark_eV": -5.6, "upper_mark_eV": -2.7}, "S 3p": {"electrons_per_atom": 4.9, "centre_eV": -3.47, "lower_mark_eV": -6.2, "upper_mark_eV": -1.2}}, "shares_within_0.3_eV_of_the_valence_band_top_percent": {"S 3p": 48, "Ag 4d": 37, "the rest": 15}, "shares_within_0.3_eV_of_the_conduction_band_bottom_percent": {"S 3p": 3, "Ag 4d": 2, "the rest": 96}, "shares_of_the_highest_filled_state_percent": {"S 3p": 48, "Ag 4d": 38, "the rest": 15}, "shares_of_the_lowest_empty_state_percent": {"the rest": 100}}, "structure": {"origin_choice": 2, "cell": {"a": 5.768, "c": 3.883}, "sites": [["Ag", "4d", 0, 0, 0], ["S", "2c", 0.25, 0.25, 0.3456]], "relaxed_in": "r²SCAN+rVV10", "starting_structure": "a calculated one from the Alexandria database"}, "ground_state": {"method": "r²SCAN+rVV10", "program": "our DFT code", "energy_above_hull_meV_per_atom": 34, "magnetic_order": "none"}, "notes_on_the_results": {"notes": ["The rest of the states lies in shells that aren't named, such as most elements' outer s, or in no orbital, as between the atoms. At the conduction-band bottom it is so large that the named shells are a poor description. Most metals' empty p shells aren't projected on, so their neighbours' counts and shares take in part of that weight.", "The remaining notes are on the crystal's structure and ground state.", "The crystal's relaxation began in space group P2_1/m with 6 atoms in the primitive cell, and ended within 0.03 Å of the higher symmetry of space group P4/nmm.", "The crystal lies 34 meV per atom above another structure of this formula, one from the Materials Project in space group Cmcm."]}, "run_times": {"this_property": ["Our DFT code, r²SCAN+rVV10 single point with density of states (6 atoms, 200 k-points, 1,400-point k-mesh for the density of states): 53 s on 16 vCPUs (Intel Xeon)."]}}